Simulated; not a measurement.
{"formula": "Pd5Au6In", "space_group": "Cmmm", "property": "electric field gradients and quadrupole couplings", "method": {"name": "r²SCAN", "program": "our DFT code", "known_error": "These runs use's own PAW data, which differ from the ground state's."}, "notes": ["The gradients are for atoms at rest. Vzz is the tensor's principal value of largest size. A coupling is the size of eQVzz/h, for the isotope's tabulated quadrupole moment Q (Stone, IAEA, INDC(NDS)-0833, 2021). A site's number counts its element's sites in the structure's order.", "Spin–orbit coupling is left out, which can move the gradients at and beside Au and In. In our tests it moved some heavy elements' by next to nothing, and Bi's in Bi₂Se₃ by over half."], "caution": "Some of these results are doubtful; see the notes after them.", "structure": {"cell": {"a": 4.109, "b": 12.23, "c": 7.91}, "sites": [["Pd", "2a", 0, 0, 0], ["Pd", "4i", 0, 0.3325, 0], ["Pd", "4j", 0, 0.3378, 0.5], ["Au", "4l", 0, 0.5, 0.2399], ["Au", "8n", 0, 0.1687, 0.2473], ["In", "2d", 0, 0, 0.5]], "relaxed_in": "r²SCAN", "starting_structure": "a calculated one from the Alexandria database"}, "values": {"sites": {"Pd1": {"Vzz_1e21_V_per_m2": null}, "Pd2": {"Vzz_1e21_V_per_m2": null}, "Pd3": {"Vzz_1e21_V_per_m2": -3.23, "asymmetry": 0.05, "isotope": "105Pd", "quadrupole_coupling_size_MHz": 51.5, "highest_NQR_line_MHz": 15.4}, "Au1": {"Vzz_1e21_V_per_m2": -6.28, "asymmetry": 0.81, "Vzz_axis": "along b", "isotope": "197Au", "quadrupole_coupling_size_MHz": 83.0, "highest_NQR_line_MHz": 45.9}, "Au2": {"Vzz_1e21_V_per_m2": 5.88, "asymmetry": 0.29, "Vzz_axis": "along its bonds to In and Pd", "isotope": "197Au", "quadrupole_coupling_size_MHz": 77.8, "highest_NQR_line_MHz": 39.4}, "In": {"Vzz_1e21_V_per_m2": 4.43, "asymmetry": 0.26, "isotope": "115In", "quadrupole_coupling_size_MHz": 82.6, "highest_NQR_line_MHz": 13.7}}}, "ground_state": {"method": "r²SCAN", "program": "our DFT code", "energy_above_hull_meV_per_atom": 40, "magnetic_order": "none"}, "notes_on_the_results": {"notes": ["In 10²¹ V/m², Vzz comes out as −0.59 (asymmetry 0.25) at Pd1 and +0.32 (asymmetry 0.23) at Pd2. That isn't given as a value, since it changes much with the k-points.", "At Au2, a coarser mesh of k-points changes the gradient by 6%.", "By Löwdin's projections in our DFT code, Au1's d orbitals hold 9.72 electrons, and dxy + dx²−y² − (dxz + dyz)/2 − dz² is −0.03, with z along the axis of Vzz; Au2's d orbitals hold 9.73 electrons, and dxy + dx²−y² − (dxz + dyz)/2 − dz² is +0.02, with z along the axis of Vzz. These counts move charge from anions to cations, so they compare only between sites with like neighbours, and to about 0.03 electron. A positive imbalance makes Vzz more positive, but uneven p orbitals, which aren't counted, often outweigh it.", "The gradient at Pd3 is what is left of large parts that cancel. In our repeats of gradients over 0.3 × 10²¹ V/m² that passed our other checks, our DFT code's and VASP's sizes differed by over a quarter at 3 of 36 sites of Pd.", "The gradient at Au1 and Au2 is less sure than the known error says. Those of linear gold(I) were 11 to 38% too small, and those of square-planar gold(III) up to 1.9 mm/s off, most of all where the measured one is near zero.", "At Pd3 and In, a coarser mesh of k-points may change the gradient by up to a quarter, or by 0.04 × 10²¹ V/m² where it is small.", "Where the asymmetry is near 1, Vzz's sign and axis say little."]}, "run_times": {"this_property": ["Our DFT code, r²SCAN single point with electric field gradients (12 atoms, 960 k-points): 2.8 min on 4 vCPUs (Intel Xeon).", "Our DFT code, r²SCAN single point with electric field gradients on a coarser k-mesh as a check (12 atoms, 432 k-points): 1.7 min on 4 vCPUs (Intel Xeon).", "Our DFT code, r²SCAN single point (12 atoms, 432 k-points): 1.9 min on 4 vCPUs (Intel Xeon).", "Together these used 26 vCPU-minutes."]}}